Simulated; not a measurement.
{"formula": "CuGeO3", "space_group": "Pmma", "property": "relaxed structure and ground state", "method": {"name": "BLYP", "program": "dft", "in_general": "The crystal is relaxed with density functional theory in a plane-wave PAW code, using BLYP, a GGA functional, with spin. DFT starts from a learned potential's guess (PET-MAD or PET-OMat) where that lies near the starting structure, and from the starting structure too where the guess goes far. A few collinear magnetic orders are tried wherever a moment survives, and the relaxation keeps the starting symmetry unless such an order lowers it. All this is at 0 K, for perfectly ordered crystals, without zero-point energy, spin–orbit coupling, a Hubbard U or long-range dispersion forces."}, "caution": "Some of these results are doubtful; see the notes after them.", "structure": {"cell": {"a": 10.131, "b": 3.012, "c": 6.238}, "sites": [["Cu", "2a", 0, 0, 0], ["Ge", "2f", 0.25, 0.5, 0.2689], ["O", "2e", 0.25, 0, 0.4273], ["O", "4j", 0.1036, 0.5, 0.1086]], "relaxed_in": "BLYP", "starting_structure": "a measured one from the Crystallography Open Database", "before_relaxation": {"space_group": "Pmma", "cell": {"a": 8.47, "b": 2.941, "c": 4.81}, "sites": [["Cu", "2a", 0, 0, 0], ["Ge", "2f", 0.25, 0.5, 0.4257], ["O", "2e", 0.25, 0, 0.63], ["O", "4j", 0.0838, 0.5, 0.2187]]}}, "values": {"volume_Å3_per_atom": 19.03, "density_g_per_cm3": 3.21, "formation_energy_eV_per_atom": -1.226, "band_gap_eV": 0.75, "least_direct_gap_eV": 1.02, "magnetic_order": "antiferromagnetic", "net_spin_moment_μB_per_formula_unit": 0.0, "largest_atomic_spin_moment_μB": 0.54}, "measured": ["The calculation began from the structure of COD 1539510 (Monatshefte für Chemie 98, 1352, 1967)."], "notes_on_the_results": {"notes": ["Relaxed CuGeO₃: space group Pmma, 10 atoms in the primitive cell, 19.03 Å³ per atom, 3.21 g/cm³", "Neighbours: Cu has 4 O at 1.96 Å [CuO₄ square, angles 79 to 101°]. Ge has 4 O (2 at 1.79 and 2 at 1.80 Å) [GeO₄ tetrahedron]. O1 has 2 Ge at 1.80 Å (113° apart). O2 has 1 Ge at 1.79 Å and 2 Cu at 1.96 Å. The shortest Cu–Cu distance is 3.01 Å, Ge–Ge 3.01 Å and Cu–Ge 3.39 Å.", "The strongest bonds, judged by their lengths, form layers, and the shortest contact between those is Cu–O at 4.38 Å.", "DFT ends in this structure from a learned potential's guess, which lay near the starting structure.", "Formation energy: −1.226 eV per atom, from fcc Cu (space group Fm-3m), Ge (space group Fd-3m) and O₂ molecules.", "Magnetism: antiferromagnetic, with no net moment. Spins are opposed in all of the Cu–Cu pairs at 3.01 Å. The spins form alternating (210) layers, 2.6 Å apart. The moments within atomic spheres, whose radii are about 0.4 of each atom's shortest bond and so grow with it, are Cu ±0.54 μB.", "This is the lowest state found from 25 collinear starts. On one structure close to the final one, rougher runs with fewer k-points give the states these energies in meV per Cu, by the share of Cu–Cu pairs that are opposed: this order (all at 3.01 Å, all at 5.07 Å and none at 6.24 Å), −85; all at 3.01 Å, all at 5.07 Å and all at 6.24 Å, −85; all at 3.01 Å, none at 5.07 Å and none at 6.24 Å, −75; parallel (0.4 μB on Cu), 0. With each relaxed and with the full k-points, this state lies 77 meV per Cu below parallel spins. The list leaves out further states, from 0.0 up. In the list, the state at 0 is a metal.", "Band gap (BLYP): 0.75 eV, indirect. The least direct gap is 1.02 eV. That is in the zone of the magnetic cell, which is twice as large as the crystal's primitive cell and folds its bands."], "on_the_method": {"caveats": ["Its layers, chains or molecules are all but unbound in this functional, so its volume probably depends on where the relaxation stopped."]}}, "run_times": {"this_calculation": ["BLYP single point, 35 runs: from 8 s (10 atoms, 112 k-points, light settings) to 4.7 min (20 atoms, 56 k-points, spin-polarised, light settings) on 4 vCPUs, summing to 32 min.", "BLYP single point (40 atoms, 36 k-points, spin-polarised, light settings): 13 s on 16 vCPUs (AMD EPYC).", "BLYP relaxation, 14 runs (spin-polarised): from 20 s (20 atoms, 144 k-points, 2 steps) to 6.2 min (20 atoms, 192 k-points, 8 steps) on 16 vCPUs, summing to 19 min.", "BLYP relaxation, unconverged, 5 runs (spin-polarised): from 3.1 min (20 atoms, 72 k-points, 31 steps) to 8.3 min (20 atoms, 75 k-points, 30 steps) on 16 vCPUs, summing to 24 min.", "BLYP single point with band energies, 2 runs (20 atoms, 144 k-points, spin-polarised): 13 s (bands at 16 k-points) and 34 s (bands at 67 k-points) on 16 vCPUs (AMD EPYC).", "Together these used 14 vCPU-hours."]}}